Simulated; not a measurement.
{"formula": "MgInGaSe4", "space_group": "I-4", "property": "piezoelectric response", "method": {"name": "r²SCAN+rVV10, from the Berry phases and stresses of strained cells, the Born charges and the vibrations at Γ, at 0 K, with the response to a field in r²SCAN", "program": "dft", "known_error": "In our tests of r²SCAN on three crystals like wurtzite, d₃₃ was 2 to 20% from the measured one, and a soft crystal's coefficients, or those whose electrons' and atoms' parts largely cancel, can be much further off."}, "notes": ["The coefficients are the independent ones of one domain, in Voigt's notation, with x along a and y in the plane of a and b. e is for a held strain, and d for a free crystal. Both change sign in the inverted crystal.", "The remaining notes are on the crystal's structure and ground state.", "The gap in r²SCAN+rVV10 is typically 20 to 30% too narrow, by our tests."], "caution": "Some of these results are doubtful; see the notes after them.", "values": {"largest_longitudinal_e_C_per_m2": 0.21, "largest_longitudinal_d_pC_per_N": 3.8, "largest_shear_d_pC_per_N": 9.3, "size_of_hydrostatic_d_pC_per_N": 0.0, "largest_longitudinal_g_mV_m_per_N": 47.3, "largest_thickness_coupling_k2_percent": 0.7, "largest_shear_thickness_coupling_k2_percent": 1.6, "largest_clamped_film_e31f_C_per_m2": 0.23, "largest_harvesting_figure_GPa": 0.63, "e_C_per_m2": {"e14": 0.16, "e15": 0.02, "e31": -0.02, "e36": 0.23}, "d_pC_per_N": {"d14": 5.6, "d15": 0.7, "d31": -2.1, "d36": 8.4}, "elastic_constants_GPa": {"C11": 52.0, "C12": 30.4, "C13": 29.6, "C33": 53.0, "C44": 27.8, "C66": 29.0, "C16": 2.6}}, "structure": {"cell": {"a": 5.708, "c": 11.333}, "sites": [["Mg", "2a", 0, 0, 0], ["In", "2c", 0, 0.5, 0.25], ["Ga", "2b", 0, 0, 0.5], ["Se", "8g", 0.2142, 0.2604, 0.629]], "relaxed_in": "r²SCAN+rVV10", "starting_structure": "a calculated one, made by putting other elements into a structure from the Materials Project or the Crystallography Open Database and relaxing it with the learned potential PET-OMat"}, "ground_state": {"method": "r²SCAN+rVV10", "program": "dft", "energy_above_hull_meV_per_atom": 6, "magnetic_order": "none"}, "notes_on_the_results": {"notes": ["The longitudinal e is largest in size along (x, y, z) = (0.58, 0.58, 0.58), at +0.21 C/m². Of that, −0.55 comes from the electrons with the atoms held, and +0.76 from the atoms' shifts.", "A plate's most nearly longitudinal thickness vibration has a coupling k² of up to 0.7%, with the plate's normal along (x, y, z) = (0.58, 0.58, 0.58). Along it, the static permittivity with the cell held is 9.0, and the stiffness against stretching is 75 GPa. A shear thickness vibration's k² is up to 1.6%, with the normal along (x, y, z) = (0.71, 0.00, 0.70). Its motion is along (x, y, z) = (0.02, 1.00, −0.05), with an e of 0.19 C/m² in size and a stiffness at zero field of 28.4 GPa. The static permittivity along that normal is 9.1.", "In a film that its substrate holds in the plane, the transverse coefficient e₃₁,f, which is the charge on its faces for a stretch in the plane, is up to 0.23 C/m² in size, with the film's normal along c. With that normal, e₃₁,f is −0.23 C/m² for a stretch along (x, y, z) = (0.74, −0.67, 0.00), against +0.23 for one across that. Of the −0.23, +0.51 comes from the electrons with the atoms held, and −0.74 from the atoms' shifts. The harvesting figure e₃₁,f²/ε is up to 0.63 GPa, with the normal along c, where the film's relative permittivity is 9.7.", "In size, the largest longitudinal d is 3.8 pC/N, along (x, y, z) = (0.54, 0.62, 0.58). The largest voltage coefficient g of a plate with electrodes on its faces, which is d over the free crystal's permittivity, both along its normal, is 47.3 mV m/N, along (x, y, z) = (0.54, 0.63, 0.56). The largest shear coefficient of any cut is 9.3 pC/N in size, with the field along c, and the shear in the plane normal to the field. The crystal isn't polar, so an equal pressure on all sides gives no polarisation.", "The electrons' and the atoms' parts largely cancel, so e and the figures that follow from it are rough."]}, "run_times": {"this_property": ["r²SCAN+rVV10 finite-difference Γ-point phonons with their ground state (7 atoms, 75 k-points): 31 s on 16 vCPUs (AMD EPYC).", "r²SCAN DFPT permittivity and Born charges with their ground state (7 atoms, 75 k-points, 7×7×7 k-mesh for the density and further k-points of its own for the field's response): 30 s on 16 vCPUs (AMD EPYC).", "r²SCAN+rVV10 single point with Berry-phase polarisation, 5 runs (7 atoms, 5×5×5 k-mesh): 21 to 49 s each on 4 vCPUs (Intel Xeon), summing to 3.2 min.", "Together these used 29 vCPU-minutes."]}}